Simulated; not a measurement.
{"formula": "AgAlP2Se6", "space_group": "C2", "property": "dielectric response", "method": {"name": "r²SCAN perturbation theory for the field, and r²SCAN+rVV10 finite displacements for the vibrations, at 0 K", "program": "dft", "known_error": "In our tests against measurements, in r²SCAN, electronic permittivities over 5, in transition metals' compounds, were typically 16% too high (12 crystals), and static ones under 20 in those compounds were 13% off (10, mostly measured at room temperature)."}, "notes": ["In our tests on crystals that have gaps under 1.5 eV and no Pb or Bi, the electronic permittivity was up to 40% off.", "The indices and the reflectance, at normal incidence, hold well below the gap and above the vibrations, and the polarisability is by Clausius and Mossotti's relation. A single permittivity is a mean over directions, and the single index and the reflectance follow from the mean electronic permittivity. The principal indices are listed lowest first, and the birefringence is their spread.", "Tensors have x along a and y in the plane of a and b, and a Born tensor is that of the atom at its site's listed position, with a row for each direction of the field. An element's sites are numbered in the structure's order.", "The listed frequencies are harmonic, at Γ and transverse, with each degenerate set given once. Stability away from Γ wasn't calculated.", "The static permittivity is for a cell that keeps its shape, so it leaves out any part from a piezoelectric strain.", "The remaining notes are on the crystal's structure and ground state.", "r²SCAN+rVV10 puts Cu's and Ag's filled d levels too high, so such a compound's gap is typically 0.6 to 1.1 eV too narrow, and can close."], "values": {"static_permittivity": 11.3, "electronic_permittivity": 7.71, "ionic_permittivity": 3.62, "refractive_index": 2.78, "principal_refractive_indices": [2.216, 3.018, 3.02], "birefringence": 0.805, "reflectance_below_the_gap": 0.221, "electronic_polarisability_Å3_per_formula_unit": 38.9, "static_permittivity_tensor": [[14.3, 0, -0.06], [0, 14.3, 0], [-0.06, 0, 5.43]], "electronic_permittivity_tensor": [[9.11, 0, -0.03], [0, 9.12, 0], [-0.03, 0, 4.91]], "born_charges_e": [{"site": "Ag", "mean": 1.37, "tensor": [[1.68, 0, -0.02], [0, 1.67, 0], [0.02, 0, 0.77]]}, {"site": "Al", "mean": 2.98, "tensor": [[3.56, 0, -0.02], [0, 3.56, 0], [-0.02, 0, 1.81]]}, {"site": "P", "mean": 1.77, "tensor": [[2.36, -0.62, -0.04], [0.59, 2.38, 0.02], [-0.02, -0.05, 0.57]]}, {"site": "Se1", "mean": -1.32, "tensor": [[-1.64, 0.07, -0.08], [0.04, -1.72, 0.23], [-0.04, 0.05, -0.61]]}, {"site": "Se2", "mean": -1.29, "tensor": [[-1.72, -0.01, 0.26], [0.02, -1.58, 0.05], [0.07, -0.02, -0.58]]}, {"site": "Se3", "mean": -1.33, "tensor": [[-1.62, -0.03, -0.12], [-0.05, -1.69, -0.21], [-0.01, -0.09, -0.67]]}], "infrared_active_frequencies_cm-1": [41, 54, 57, 74, 74, 101, 112, 115, 121, 133, 134, 142, 152, 152, 163, 165, 167, 210, 239, 242, 269, 356, 424, 425, 439, 440, 481], "permittivity_that_each_adds": [0.05, 0.24, 0.21, 0.16, 0.16, 0.03, 0.34, 0.28, 0.07, 0.06, 0.06, 0.0, 0.0, 0.0, 0.0, 0.02, 0.02, 0.0, 0.78, 0.77, 0.02, 0.09, 0.12, 0.11, 0.01, 0.02, 0.0], "other_optical_frequencies_cm-1": [], "highest_polar_longitudinal_frequency_cm-1": 481}, "structure": {"cell": {"a": 6.341, "b": 10.994, "c": 7.059, "beta": 106.72}, "sites": [["Ag", "2a", 0, 0, 0], ["Al", "2a", 0, 0.6662, 0], ["P", "4c", 0.0528, 0.3334, 0.1644], ["Se", "4c", 0.2189, 0.5093, 0.2535], ["Se", "4c", 0.225, 0.6756, 0.7502], ["Se", "4c", 0.2465, 0.8146, 0.2508]], "relaxed_in": "r²SCAN+rVV10", "starting_structure": "a calculated one from the Materials Project"}, "ground_state": {"method": "r²SCAN+rVV10", "program": "dft", "energy_above_hull_meV_per_atom": 0, "magnetic_order": "none"}, "notes_on_the_results": {"notes": ["Light that passes straight through the layers has indices of 3.018 and 3.020, which differ by 0.002.", "For a field straight across the layers the static permittivity is 5.43. Of the 3.62 that the ions add to the mean permittivity, 0.78 comes from the vibration at 239 cm⁻¹ (kinetic energy 82% Al and 16% Se), 0.77 from that at 242 cm⁻¹ (82% Al and 16% Se) and 0.34 from that at 112 cm⁻¹ (92% Se). The lowest vibration that adds 0.1 or more is at 54 cm⁻¹ (65% Ag and 30% Se), and adds 0.24. The polar vibrations' mean frequency, weighted by what each adds and taken over inverse squares, is 109 cm⁻¹. That leaves out those under 54 cm⁻¹, which together add only 0.05.", "The lowest optical vibration's kinetic energy is 66% Ag and 29% Se, and the highest one's 97% P."]}, "run_times": {"this_property": ["r²SCAN+rVV10 finite-difference Γ-point phonons with their ground state (10 atoms, 80 k-points): 2.0 min on 16 vCPUs (AMD EPYC).", "r²SCAN DFPT permittivity and Born charges with their ground state (10 atoms, 80 k-points, further k-points of its own for the field's response): 43 s on 16 vCPUs (AMD EPYC).", "Together these used 44 vCPU-minutes."]}}